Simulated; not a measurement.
{"formula": "MgVP2O7", "space_group": "P-1", "property": "magnetic ground state among collinear orders", "method": {"name": "r²SCAN+U (U = 1 eV on V)", "program": "dft", "known_error": "On oxides and halides with a U in our tests, it told rightly whether a magnet has a net moment or is an antiferromagnet in 158 of 184, missed measured ordered moments by 0.3 μB on average, and gave an order to 10 of 11 that really have none. Its competing phases and elements may have used any of our builds. Put on one zero, their energies agreed within 0.13 meV per atom in nine of ten, but about one magnetic run in fifty ended in another state."}, "notes": ["The moments are spins alone, and a site's is that within a sphere whose radius is about 0.4 of its atom's shortest bond.", "In our tests on oxides, the gap in r²SCAN with a U missed measured ones by 0.5 eV on average, and was about as often too wide as too narrow."], "caution": "Some of these results are doubtful; see the notes after them.", "values": {"magnetic_order": "ferromagnetic", "kind_of_order_is_decided_in_this_method": false, "net_moment_μB_per_formula_unit": 3.0, "magnetisation_T": 0.29, "site_moments_μB": {"V": 2.22}, "list_of_orders": [{"order": "parallel spins", "energy_meV_per_magnetic_atom": 0}, {"order": "spins opposed in none of the V–V pairs at 3.38 Å, none at 5.04 Å, none at 5.20 Å and all at 5.25 Å", "energy_meV_per_magnetic_atom": 0.1}, {"order": "spins opposed in none of the V–V pairs at 3.38 Å, all at 5.04 Å, none at 5.20 Å and none at 5.25 Å", "energy_meV_per_magnetic_atom": 0.2}, {"order": "spins opposed in none of the V–V pairs at 3.38 Å, all at 5.04 Å, all at 5.20 Å and none at 5.25 Å", "energy_meV_per_magnetic_atom": 0.3}, {"order": "spins opposed in all of the V–V pairs at 3.38 Å, none at 5.04 Å, none at 5.20 Å and all at 5.25 Å", "energy_meV_per_magnetic_atom": 1.0}]}, "structure": {"cell": {"a": 6.389, "b": 6.489, "c": 6.593, "alpha": 82.26, "beta": 64.42, "gamma": 80.69}, "sites": [["Mg", "2i", 0.2045, 0.1483, 0.3583], ["V", "2i", 0.3886, 0.3323, 0.7288], ["P", "2i", 0.1397, 0.6219, 0.194], ["P", "2i", 0.2678, 0.8409, 0.7448], ["O", "2i", 0.0966, 0.7608, 0.9889], ["O", "2i", 0.1031, 0.9359, 0.6372], ["O", "2i", 0.1083, 0.357, 0.6191], ["O", "2i", 0.2268, 0.3979, 0.1204], ["O", "2i", 0.3059, 0.7312, 0.234], ["O", "2i", 0.425, 0.9909, 0.7539], ["O", "2i", 0.4275, 0.6508, 0.6311]], "relaxed_in": "r²SCAN+U (U = 1 eV on V)", "starting_structure": "a calculated one from the Materials Project"}, "ground_state": {"method": "r²SCAN+U", "program": "dft", "energy_above_hull_meV_per_atom": 47}, "notes_on_the_results": {"notes": ["By their coarse meshes of k-points, the list's energies can be several meV off.", "Another structure of this formula, one from the Materials Project in space group P2_1/c, lies 37 meV per atom below the crystal.", "The magnetic order is undecided, since the lowest states are too close to rank with confidence. One of them has opposed spins and no net moment, and the values are for another.", "This is the lowest state found from 17 collinear starts. The list's distances and energies, per V, are from rougher runs with fewer k-points, on the structure relaxed from parallel spins. With the full k-points, and relaxed only where that promised a gain, the best other state lies 0.1 meV per V higher. The gap depends on the order: in r²SCAN+U and on the same k-points, another state, with opposed spins and no net moment, has a gap that is 0.11 eV wider. In the rougher runs, an opposed order at +1.4 meV per V has a gap in r²SCAN+U that is 0.18 eV wider than parallel spins'. The list leaves out further states, from +0.3 up."]}}